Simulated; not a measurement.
{"formula": "C6H8ClNO2", "space_group": "P-1", "property": "Bader charges", "method": {"name": "r²SCAN+rVV10, with Bader's analysis of the density", "program": "our DFT code", "known_error": "In our tests on over 100 crystals, our DFT code's and VASP's mean charges of an element differed by 0.01 e in the median, and by about 0.3 e at most, in perchlorates, where our DFT code's match a calculation with all the electrons."}, "notes": ["Sites are numbered by element in the order of the structure's list, and are given only where an element's atoms differ by 0.05 e or more.", "A Bader charge is not an oxidation state: in a salt it's usually smaller, and in an alloy it also counts how the atoms share the space.", "Our own script averages the atoms' charges, and gives any maximum of the density on a bond between two like atoms of a non-metal or metalloid to those atoms.", "The remaining notes are on the crystal's structure and ground state.", "In a crystal of molecules, the gap in r²SCAN+rVV10 was typically 35 to 45% narrower than by G₀W₀ in our tests."], "values": {"mean_charges_e": {"C": 0.37, "H": 0.28, "O": -1.19, "N": -1.36, "Cl": -0.75}, "charges_of_unlike_sites_e": {"C1": 0.57, "C2": 0.54, "C3": 0.47, "C4": 0.63, "C5": 0.02, "C6": -0.01, "H1": 0.09, "H2": 0.51, "H3": 0.14, "H4": 0.11, "H5": 0.62, "H6": 0.14, "H7": 0.6, "H8": 0.06}, "mean_basin_volumes_Å3": {"C": 9.0, "H": 4.3, "O": 15.5, "N": 12.8, "Cl": 32.3}}, "structure": {"cell": {"a": 6.612, "b": 7.001, "c": 7.927, "alpha": 74.26, "beta": 68.51, "gamma": 85.46}, "sites": [["C", "2i", 0.2028, 0.3814, 0.3431], ["C", "2i", 0.2258, 0.2792, 0.1941], ["C", "2i", 0.2292, 0.9732, 0.1196], ["C", "2i", 0.2493, 0.3826, 0.0102], ["C", "2i", 0.2526, 0.0703, 0.9372], ["C", "2i", 0.2635, 0.2765, 0.8813], ["H", "2i", 0.0571, 0.4716, 0.3598], ["H", "2i", 0.2065, 0.0071, 0.3742], ["H", "2i", 0.2182, 0.8141, 0.1756], ["H", "2i", 0.2627, 0.986, 0.8383], ["H", "2i", 0.2731, 0.6404, 0.836], ["H", "2i", 0.2813, 0.3562, 0.7386], ["H", "2i", 0.3277, 0.2101, 0.5123], ["H", "2i", 0.342, 0.4834, 0.2964], ["O", "2i", 0.1795, 0.2447, 0.5158], ["O", "2i", 0.2556, 0.581, 0.9708], ["N", "2i", 0.2179, 0.0812, 0.2393], ["Cl", "2i", 0.3257, 0.7609, 0.5666]], "relaxed_in": "r²SCAN+rVV10", "starting_structure": "a measured one from the Crystallography Open Database"}, "ground_state": {"method": "r²SCAN+rVV10", "program": "our DFT code", "energy_above_hull_meV_per_atom": 207, "magnetic_order": "none"}, "notes_on_the_results": {"notes": ["The remaining notes are on the crystal's structure and ground state.", "Its volume ends 6% smaller than in the measured structure from which it began. The calculation leaves out thermal and zero-point expansion."]}, "run_times": {"this_property": ["Our DFT code, r²SCAN+rVV10 single point with Bader charges (36 atoms, 144 k-points): 21 s on 16 vCPUs (Intel Xeon)."]}}